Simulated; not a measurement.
{"formula": "Ba3AuAl4", "space_group": "Pmmn", "property": "plasma frequency and Fermi velocity", "method": {"name": "r²SCAN", "program": "The DFT code and BoltzTraP2 26.3.1", "known_error": "In our tests on 28 metals, its plasma frequencies missed the measured ones by 13% in the median and were mostly too high, most of all in the magnets Fe and FeSn, at 1.7 and 2.6 times the measured."}, "notes": ["BoltzTraP2 interpolated the bands from 512 irreducible k-points. The sums over the Fermi surface are at 300 K, without spin–orbit coupling. The plasma frequency is Drude's, unscreened. All electrons are taken to have one mean free path λ, which isn't calculated. Correlations that make electrons heavier are left out."], "values": {"plasma_frequency_eV": 2.09, "rms_fermi_velocity_1e5_m_per_s": 3.85, "resistivity_times_mean_free_path_1e-16_ohm_m2": 49.9, "lowest_plasma_frequency_eV": 0.73, "highest_plasma_frequency_eV": 3.01, "resistivity_times_mean_free_path_along_best_axis_1e-16_ohm_m2": 30.3, "resistivity_times_mean_free_path_along_worst_axis_1e-16_ohm_m2": 242}, "structure": {"origin_choice": 2, "cell": {"a": 6.194, "b": 12.891, "c": 6.384}, "sites": [["Ba", "2a", 0.25, 0.25, 0.0195], ["Ba", "4e", 0.25, 0.5058, 0.6892], ["Au", "2b", 0.25, 0.75, 0.8233], ["Al", "4e", 0.25, 0.6433, 0.1879], ["Al", "4f", 0.5145, 0.25, 0.5254]], "relaxed_in": "r²SCAN", "starting_structure": "a calculated one from the Alexandria database"}, "ground_state": {"method": "r²SCAN", "program": "dft", "energy_above_hull_meV_per_atom": 65, "magnetic_order": "none"}, "notes_on_the_results": {"notes": ["The plasma frequency is 3.01 eV along a, 1.89 along c and 0.73 along b, with a root mean square of 2.09. On their own k-mesh, these sums have 0.36 states per eV and atom at the Fermi level.", "The resistivity times λ is 30.3 × 10⁻¹⁶ Ω m² along a, 43.5 along c and 242 along b, with a harmonic mean of 49.9."]}, "run_times": {"this_property": ["r²SCAN single point with band energies, 7 runs (16 atoms, 100 k-points): from 9 s (bands at 36 k-points) to 38 s (bands at 512 k-points) on 16 vCPUs (AMD EPYC), summing to 2.8 min.", "BoltzTraP2, band interpolation and Boltzmann transport, 4 runs (16 atoms, 8 bands): from 4 s (90 irreducible k-points) to 5 s (512 irreducible k-points) on 4 vCPUs (AMD EPYC), summing to 18 s.", "Together these used 47 vCPU-minutes."]}}